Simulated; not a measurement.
{"formula": "Eu(SH)Br", "space_group": "P6_3mc", "property": "effective masses", "method": {"name": "r²SCAN+rVV10 without spin–orbit coupling or phonons, as the bare bands' conductivity masses, averaged over each edge's carriers at 300 K", "program": "The DFT code and BoltzTraP2 26.3.1", "known_error": "We have no test on magnets or on bands as narrow as its holes', whose masses depend strongly on the functional, and whose real carriers often hop as small polarons."}, "notes": ["A carrier's mass is the harmonic mean over directions.", "The distance to the next band is the least at one k-point, among the states within 0.1 eV of the edge.", "A density-of-states mass is that of one band with both spins which would hold as many carriers.", "Spin–orbit coupling on its heavy atoms can change the masses markedly.", "Spin–orbit coupling splits a degenerate valence top, and can make the holes' density-of-states mass lighter.", "The moments are held in their order, which a real crystal may have lost at 300 K. Another order, even of nearly the same energy, can halve or double a heavy mass.", "Values are capped at 50 mₑ. A heavier mass is only rough, and the interpolation's noise can make it far too light.", "r²SCAN+rVV10 puts europium's filled 4f states too high, so the holes here may be theirs where a real crystal's aren't.", "The remaining notes are on the crystal's structure and ground state.", "r²SCAN can make the volume of a compound of divalent Eu 5% too small.", "r²SCAN puts europium's filled 4f states too high, so the real gap may be much wider than r²SCAN's.", "r²SCAN+rVV10 can choose the wrong magnetic order, or give one to a crystal that really has none."], "caution": "Some of these results are doubtful; see the notes after them.", "structure": {"cell": {"a": 4.569, "c": 11.417}, "sites": [["Eu", "2b", "1/3", "2/3", 0], ["H", "2a", 0, 0, 0.2201], ["S", "2a", 0, 0, 0.1025], ["Br", "2b", "1/3", "2/3", 0.3534]], "relaxed_in": "r²SCAN+rVV10", "starting_structure": "a calculated one, made by putting other elements into a structure from the Materials Project or the Crystallography Open Database and relaxing it with the learned potential PET-OMat"}, "values": {"electron_mass_mₑ": 0.68, "electron_masses_by_direction_mₑ": {"in the ab plane": 0.6, "along c": 0.88}, "electron_density_of_states_mass_mₑ": 0.97, "effective_density_of_conduction_states_at_300_K_per_cm3": 2.4e+19, "conduction_bottom_at": "M", "distance_to_the_next_conduction_band_of_its_spin_eV": 0.47, "distance_to_the_conduction_bottom_of_the_other_spin_eV": 0.44, "hole_mass_mₑ": 39, "hole_masses_by_direction_mₑ": {"in the ab plane": 28, "along c": "over 50"}, "hole_density_of_states_mass_mₑ": 27, "effective_density_of_valence_states_at_300_K_per_cm3": 3.5e+21, "valence_top_at": "Γ", "distance_to_the_next_valence_band_of_its_spin_eV": 0.0, "distance_to_the_valence_top_of_the_other_spin_eV": "over 3"}, "ground_state": {"method": "r²SCAN+rVV10", "program": "dft", "energy_above_hull_meV_per_atom": 76, "magnetic_order": "ferromagnetic", "kind_of_order_is_decided_in_this_method": false}, "notes_on_the_results": {"notes": ["Holes, whose edge lies at Γ: 28.1 mₑ in the ab plane and 170 along c, with a harmonic mean of 38.9. Their density-of-states mass, that of one band with both spins which would hold as many carriers as all their valleys do, is 27.0 mₑ. Two bands of one spin meet at the edge, to within 5 meV. The other spin's edge lies about 3.28 eV lower.", "The gap of these bands, 0.79 eV, is well under HSE06's, 2.81, so their edges may be other states than the real ones, or have other shapes.", "The remaining notes are on the crystal's structure and ground state.", "The magnetic order is undecided, since the lowest states are too close to rank with confidence.", "The gap depends on the order: in r²SCAN+rVV10 and on the same k-points, another state, with opposed spins and no net moment, has a gap that is 0.10 eV wider."]}, "run_times": {"this_property": ["r²SCAN+rVV10 single point with band energies, 5 runs (8 atoms, 256 k-points, spin-polarised): from 7 s (bands at 140 k-points) to 59 s (bands at 320 k-points) on 16 vCPUs, summing to 2.3 min.", "r²SCAN+rVV10 single point with band energies, 2 runs (8 atoms, 256 k-points, spin-polarised): 23 s (bands at 1 k-point) and 26 s (bands at 12 k-points) on 4 vCPUs (Intel Xeon).", "BoltzTraP2, band interpolation and Boltzmann transport (8 atoms, 17 bands, 266 irreducible k-points): 24 s on 4 vCPUs (AMD EPYC).", "Together these used 42 vCPU-minutes."]}}